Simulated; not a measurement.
{"formula": "Rb2CuCl4", "space_group": "Cmce", "property": "magnetic ground state among collinear orders", "method": {"name": "r²SCAN+U+rVV10 (U = 3 eV on Cu)", "program": "dft", "known_error": "It can choose the wrong order, or give one to a crystal that really has none, and on three antiferromagnets of divalent Cu in our tests, r²SCAN with a U made the strongest coupling 1.3 to 1.9 times the measured one. Its competing phases and elements may have used one too. Put on one zero, their energies agreed within 0.13 meV per atom in nine of ten, but about one magnetic run in fifty ended in another state."}, "notes": ["The moments are spins alone, and a site's is that within a sphere whose radius is about 0.4 of its atom's shortest bond.", "A label such as Cl1 counts that element's sites, in the structure's order.", "In our tests on five chlorides and bromides, the gap in r²SCAN with a U was up to 1.5 eV too narrow."], "caution": "Some of these results are doubtful; see the notes after them.", "structure": {"cell": {"a": 15.555, "b": 7.063, "c": 7.063}, "sites": [["Rb", "8d", 0.3606, 0, 0], ["Cu", "4a", 0, 0, 0], ["Cl", "8d", 0.152, 0, 0], ["Cl", "8f", 0, 0.2269, 0.2269]], "relaxed_in": "r²SCAN+U+rVV10 (U = 3 eV on Cu)", "starting_structure": "a measured one from the Crystallography Open Database"}, "values": {"magnetic_order": "ferromagnetic", "kind_of_order_is_decided_in_this_method": false, "net_moment_μB_per_formula_unit": 1.0, "magnetisation_T": 0.06, "site_moments_μB": {"Cu": 0.59, "Cl1": 0.09, "Cl2": 0.08}, "list_of_orders": [{"order": "spins opposed in none of the Cu–Cu pairs at 4.99 Å and all at 8.54 Å", "energy_meV_per_magnetic_atom": -0.2}, {"order": "parallel spins", "energy_meV_per_magnetic_atom": 0}, {"order": "spins opposed in 1/4 of the Cu–Cu pairs at 4.99 Å and 1/4 at 8.54 Å", "energy_meV_per_magnetic_atom": 2.4}, {"order": "spins opposed in half of the Cu–Cu pairs at 4.99 Å and none at 8.54 Å", "energy_meV_per_magnetic_atom": 4.7}, {"order": "spins opposed in all of the Cu–Cu pairs at 4.99 Å and all at 8.54 Å", "energy_meV_per_magnetic_atom": 12.9}]}, "ground_state": {"method": "r²SCAN+U+rVV10", "program": "dft", "energy_above_hull_meV_per_atom": 0}, "notes_on_the_results": {"notes": ["By their coarse meshes of k-points, the list's energies can be several meV off.", "The magnetic order is undecided, since the lowest states are too close to rank with confidence. One of them has opposed spins and no net moment, and the values are for another. The pairs that Cl bridges at over 140° are Cu–Cl–Cu at 4.99 Å (180°).", "No state is clearly lower than this one, of those found from ten collinear starts. The list's distances and energies, per Cu, are from rougher runs with fewer k-points, on the structure relaxed from parallel spins. With the full k-points, and relaxed only where that promised a gain, the best other state lies 0.2 meV per Cu lower. That is so slight that parallel spins are shown by convention. In the rougher runs, an opposed order at +2.4 meV per Cu has a gap in r²SCAN+U+rVV10 that is 0.13 eV wider than parallel spins'. The list leaves out further states, from +4.7 up.", "The electrons with a U may settle in several states, and this is the lowest that a search found in this cell."]}}